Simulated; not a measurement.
{"formula": "Co2NiPtAl4", "space_group": "R-3m", "property": "optical response and colour of a metal", "method": {"name": "r²SCAN", "program": "dft", "known_error": "In our tests on 21 metals, its reflectance near 633 nm missed the measured one by 4 percentage points in the median, but by 19 to 28 in copper, TiN and AuAl₂, and in an earlier test by 38 in VN."}, "notes": ["The spectrum is that of independent particles, without local fields or spin–orbit coupling. The free electrons' damping isn't calculated, but taken as 0.1 eV. The transitions between bands are smeared by 0.1 eV, and their lifetimes, which would smooth peaks and dips, are left out.", "A reflectance is a flat surface's at normal incidence, and the colour is that of its mirror reflection in daylight. They and ε are means over polarisations. The film is free-standing and has that mean ε, and the sunlight is AM1.5G. The sphere is far smaller than the wavelength, and a value for a range is a mean over photon energy. The dip is the lowest clear local minimum from 390 to 750 nm, and its place is only rough.", "These are the figures of the magnetic order that is given, and can change much with that order. The plasma energy and colour can be far off if the moments are false.", "The lowest plasmon is taken as the first energy at which ε₁ rises through zero with an ε₂ under 2, or under 5 if that zero is sharp. The strongest peak of energy loss can lie far higher. Over 8 eV ε₁ often grazes zero, so the plasmon can be many eV wide, and another zero could have counted. Its energy hasn't been tested against measurement.", "The remaining notes are on the crystal's structure and ground state.", "r²SCAN puts the magnetic metals Cr, Fe and Co too low in energy beside many of their compounds, so one that has been made can seem unstable, most of all where that element is among its competing phases.", "r²SCAN can give a metal moments that are too large, or that the real one lacks, and can choose the wrong order."], "structure": {"cell": {"a": 4.124, "c": 20.251}, "sites": [["Co", "6c", 0, 0, 0.2508], ["Ni", "3a", 0, 0, 0], ["Pt", "3b", 0, 0, 0.5], ["Al", "6c", 0, 0, 0.1212], ["Al", "6c", 0, 0, 0.3721]], "relaxed_in": "r²SCAN", "starting_structure": "a calculated one from the Alexandria database"}, "values": {"unscreened_plasma_energy_of_free_electrons_eV": 5.85, "least_unscreened_plasma_energy_over_polarisations_eV": 5.75, "polarisation_of_plasmon_and_onset": "none, as they are those of the mean ε", "lowest_plasmon_eV": 19.9, "interband_onset_eV": null, "reflectance_percent": {"450 nm": 42, "550 nm": 41, "633 nm": 36, "650 nm": 36}, "permittivity_at_633_nm": {"ε1": 4.0, "ε2": 9.9}, "dip_in_reflectance": {"wavelength_nm": 660, "reflectance_percent": 36}, "interband_ε2": {"0.5 eV": 29, "0.75 eV": 11, "1 eV": 11, "1.25 eV": 9.7, "1.5 eV": 8.3, "2 eV": 9.8, "3 eV": 13, "5 eV": 8.4}, "colour_CIELAB": {"L*": 69, "a*": -3, "b*": -2, "C*": 3}, "sunlight_absorbed_by_an_opaque_piece_percent": 45, "daylight_through_a_10_nm_film_percent": 36, "width_of_hyperbolic_range_eV": 0.0, "absorption_of_a_small_sphere_in_water_um2_per_um3": {"400 to 700 nm": 16, "700 to 1350 nm": 11}, "mean_interband_ε2_from_800_to_2500_nm": 12}, "ground_state": {"method": "r²SCAN", "program": "dft", "energy_above_hull_meV_per_atom": 7, "magnetic_order": "ferromagnetic"}, "notes_on_the_results": {"notes": ["The free electrons' plasma energy is 5.85 eV (5.9 across c and 5.8 along c). The mean ε₁ first rises through zero at 1.72 eV, but with an ε₂ of 8.5 that is too damped to count as a plasmon. The lowest zero that is sharp, or has little loss, is the plasmon at 19.90 eV.", "Up to 8 eV, the mean ε₂ of the transitions between bands has a local peak of 13 at 2.9 eV. It is already over 1 at 0.3 eV, the lowest energy that is looked at, so no onset is given. A clear window, in which it stays under 1 just above the plasmon, is looked for only where the plasmon lies under 5 eV.", "Between 0.5 and 5 eV, a small sphere of it in water absorbs with its most prominent peak at 1.64 eV, where its cross-section for each volume is 19 μm² per μm³ and ε is −1.7 + 8.6i. By 5 eV that cross-section has risen further, to 44. The sphere's plasmon needs ε₁ near −3.5 and a small ε₂.", "From 6.48 eV to 6.69 eV, ε₁ is negative for one polarisation and positive for another. But to count as hyperbolic it has to be larger in size than ε₂ in both, and no such range is 0.05 eV wide. Within that stretch it comes nearest at 6.63 eV, where ε is 0.30 + 8.6i across c and −0.26 + 8.1i along c."]}, "run_times": {"this_property": ["r²SCAN single point with independent-particle optics (8 atoms, 864 k-points, 97 bands, k·p interpolation between the k-points, spin-polarised): 1.8 min on 4 vCPUs (AMD EPYC)."]}}